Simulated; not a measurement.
{"formula": "CsV2Br8", "space_group": "P-1", "property": "relaxed structure and formation energy", "method": {"name": "r²SCAN+U+rVV10 (U = 1 eV on V)", "program": "dft", "known_error": "On oxides and halides with a U in our tests, it missed measured formation enthalpies by 0.03 eV per atom and volumes by 2% on average. Its competing phases and elements may have used any of our builds. Put on one zero, their energies agreed within 0.13 meV per atom in nine of ten, but about one magnetic run in fifty ended in another state."}, "notes": ["A learned potential took the relaxation's first steps, and DFT finished it. No distortion of lower symmetry was looked for, except any that an order of spins or orbitals brings, so the crystal may be unstable against one.", "The hull is built from a list of measured and predicted phases of these elements, in the same method. Most of those were relaxed by a learned potential and then loosely by DFT, which in a few left the potential's cell as it was.", "The energies of the metals with a U, and of O₂, F₂ and Cl₂, each have a shift that is fitted to measured formation enthalpies.", "The states at the Fermi level are averaged over about 0.1 eV.", "A label such as Br1 counts that element's sites, in the structure's order.", "The formation energy is relative to bcc Cs, V's fitted energy and solid Br₂.", "r²SCAN+U+rVV10 can choose the wrong magnetic order, or give one to a crystal that really has none.", "With a U, an order of the d orbitals can distort a crystal far more than it really does."], "caution": "Some of these results are doubtful; see the notes after them.", "values": {"formation_energy_eV_per_atom": -1.082, "energy_above_hull_meV_per_atom": 86, "band_gap_eV": 0.0, "states_at_fermi_level_per_eV_per_atom": 0.4, "unenhanced_sommerfeld_coefficient_mJ_per_K2_per_mol_of_atoms": 0.95, "density_g_per_cm3": 3.91, "volume_Å3_per_atom": 33.75, "magnetic_order": "ferromagnetic", "kind_of_order_is_decided_in_this_method": false, "net_moment_μB_per_formula_unit": 3.0, "dimensions_of_bonding": 3, "is_polar": false, "nearest_neighbours_Å": {"V–Br": 2.32, "Cs–Br": 3.78}, "neighbours": {"Cs": "12 Br at 3.78 to 3.98 Å [CsBr₁₂ cuboctahedron]", "V": "4 Br (2 at 2.32, 1 at 2.34 and 1 at 2.35 Å) [VBr₄ tetrahedron, angles 107 to 114°]", "Br1": "1 V at 2.34 Å and 2 Cs at 3.82 and 3.98 Å", "Br2": "1 V at 2.32 Å and 1 Cs at 3.90 Å", "Br3": "1 V at 2.32 Å and 1 Cs at 3.78 Å", "Br4": "1 V at 2.35 Å and 2 Cs at 3.82 and 3.89 Å"}, "lowest_mixture_of_other_formulas": [{"formula": "VBr3", "space_group": "P-1", "share_of_atoms": 0.566, "formation_energy_eV_per_atom": -1.048, "structure_is_by_analogy": true}, {"formula": "Cs3V2Br9", "space_group": "P6_3/mmc", "share_of_atoms": 0.283, "formation_energy_eV_per_atom": -1.555, "structure_is_by_analogy": true}, {"formula": "CsBr4", "space_group": "P2_1/c", "share_of_atoms": 0.151, "formation_energy_eV_per_atom": -0.894, "structure_is_by_analogy": true}], "energy_above_that_mixture_meV_per_atom": 86}, "structure": {"cell": {"a": 6.701, "b": 6.754, "c": 8.643, "alpha": 75.17, "beta": 82.76, "gamma": 80.25}, "sites": [["Cs", "1a", 0, 0, 0], ["V", "2i", 0.2296, 0.3542, 0.3092], ["Br", "2i", 0.1004, 0.5708, 0.774], ["Br", "2i", 0.2267, 0.1106, 0.5532], ["Br", "2i", 0.3285, 0.6634, 0.3207], ["Br", "2i", 0.4388, 0.2169, 0.1107]], "relaxed_in": "r²SCAN+U+rVV10 (U = 1 eV on V)", "before_relaxation": {"source": "a calculated one from the Alexandria database", "space_group": "C2/m", "cell": {"a": 14.171, "b": 7.807, "c": 9.242, "beta": 110.02}, "sites": [["Cs", "2a", 0, 0, 0], ["V", "4i", 0.2056, 0, 0.6946], ["Br", "4i", 0.1711, 0, 0.429], ["Br", "4i", 0.3799, 0, 0.8232], ["Br", "8j", 0.1357, 0.2415, 0.769]]}}, "notes_on_the_results": {"notes": ["The crystal's relaxation moved far from the starting structure.", "The crystal's relaxation began in space group C2/m with 11 atoms in the primitive cell, and didn't keep that symmetry.", "Another structure of this formula, one from Alexandria in space group C2/m, lies 22 meV per atom above the crystal.", "The magnetic order is undecided, since the lowest states are too close to rank with confidence.", "Occupations of the d shells' natural orbitals, out of 1 for each spin, with U = 1 eV on V: V, majority 0.99, 0.74, 0.31, 0.30, 0.28 and minority 0.23, 0.22 × 2, 0.12, 0.10.", "The electrons with a U may settle in several states, and this is the lowest that a search found in this cell. The orbitals with a U have less symmetry than the starting structure, and the atoms were free to follow.", "Its Fermi level lies about 0.2 eV below a gap of about 1.3 eV, with 1 hole between them for every 11 atoms.", "The crystal comes out as a metal with its U, which suits insulators: a U favours moments, and an order of charges or orbitals that would open a gap can be missed."]}, "run_times": {"relaxation_and_ground_state": ["The learned potential PET-OMat, first guess at the structure, which DFT may not use (11 atoms): 12 s on 4 vCPUs (AMD EPYC).", "r²SCAN+U+rVV10 single point, 5 runs (11 atoms): from 13 s (18 k-points, spin-polarised, light settings) to 29 s (3×3×3 k-mesh, spin-polarised) on 4 vCPUs (Intel Xeon), summing to 93 s.", "r²SCAN+U+rVV10 single point, 63 runs: from 5 s (11 atoms, 48 k-points, spin-polarised, light settings) to 5.5 min (44 atoms, 72 k-points, spin-polarised) on 16 vCPUs, summing to 25 min.", "r²SCAN+U+rVV10 search for the lowest filling of the orbitals, 3 runs (11 atoms, spin-polarised, light settings): from 32 s (8 k-points) to 4.6 min (9 k-points) on 4 vCPUs (Intel Xeon), summing to 6.7 min.", "r²SCAN+U+rVV10 relaxation, 11 runs (spin-polarised): from 10 s (11 atoms, 100 k-points, 2 steps) to 1.7 h (44 atoms, 72 k-points, 33 steps) on 16 vCPUs, summing to 1.9 h.", "r²SCAN+U+rVV10 single point with band energies, 3 runs (11 atoms, 288 k-points, spin-polarised): from 31 s (bands at 38 k-points) to 75 s (bands at 334 k-points) on 16 vCPUs, summing to 3.0 min.", "Together these used 39 vCPU-hours."]}}